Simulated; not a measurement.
{"material": "amorphous La₂Ti₂O₇ on GaN", "family": "amorphous insulators on GaN and silicon carbide", "design": {"channel": "GaN", "host": "Ti", "guest": "La", "share": 0.5, "nitrogen": 0}, "what": "one cell of amorphous La₂Ti₂O₇", "formula": "La18Ti18O63", "method": "Quenched from the melt with the learned potential PET-MAD, which also gave the vibrations, and relaxed with its cell in r²SCAN (our DFT code). The gap with vibrations is from one snapshot, so its difference from the gap at rest is noisy. A gap is at Γ. It passes over one filled level for every 20 anions, and up to as many empty ones that are spread over fewer than ten atoms. The optical permittivity is from r²SCAN in VASP.", "check_against_measurements": {"summary": "Barriers for holes were compared with 18 photoemission values from three groups, mostly of simple oxides on GaN. A change of insulator within one group's values was 0.63 eV off, against 1.03 eV for predicting no change, but among the metal oxides alone it was hardly better than predicting no change. Barriers for electrons failed the same check (1.6 eV off, no better than no change), and oxynitrides, the interface's own dipole and the other properties are unchecked.", "properties": {"barrier for holes": {"bar": "missed, with an error in a change of 0.63 eV, where 0.5 was allowed and predicting no change gives 1.03", "least_change_taken_as_resolved": "0.65 eV"}}, "failed": {"barrier for electrons": "an error in a change of 1.63 eV, against a bar of 0.50 and 1.60 for predicting no change"}}, "known_limit": "Against 12 measured cases on GaN and SiC, ten of this method's conduction edges were within about 0.8 eV, as often high as low. MgO's was about 3 eV too low, and that of an oxide of Al and Ti 1.5 eV too high. So a change in the barrier for electrons between insulators was no better than predicting none.", "caveats": ["By our own rule, a cell is partly crystallised if its cations' strongest Bragg peak is over half a perfect crystal's. Glassy ones have 0.15 to 0.4 of it, and some lie between.", "The hybrid's gaps of these glasses can miss those of real films by about 2 eV either way. Silica's is 9.9 eV against a measured 8.9 (Afanas'ev and Stesmans, 2000), and MgO's barriers on GaN are 2.3 eV for holes and 0.1 for electrons, against a measured 1.2 and 2.8 (Supardan and colleagues, 2019)."], "quench_ps": 13.8, "partly_crystallised": false, "density_g_cm3": 4.937, "optical_permittivity_zz": 4.293, "gap_ev": {"r2scan": 3.751, "hse06": 4.786, "dielectric_dependent_pbe0": 5.387, "dielectric_dependent_pbe0_with_vibrations": 5.04}, "cations": {"La": {"anions_around": 6.833, "median_bond_angstrom": 2.469}, "Ti": {"anions_around": 5.167, "median_bond_angstrom": 1.902}}, "largest_force_left_ev_angstrom": 0.039, "structure_from_learned_potential": {"lattice_angstrom": [[11.327, 0.0, 0.0], [0.0, 11.327, 0.0], [0.0, 0.0, 11.327]], "sites_fractional": [["La", 0.5908, 0.5758, 0.0787], ["La", 0.6071, 0.545, 0.6113], ["La", 0.8962, 0.1215, 0.8253], ["Ti", 0.9994, 0.8742, 0.0773], ["Ti", 0.8551, 0.3817, 0.07], ["O", 0.9471, 0.3993, 0.1992], ["O", 0.8072, 0.6042, 0.5919], ["La", 0.9156, 0.2734, 0.5087], ["O", 0.1244, 0.2283, 0.4125], ["O", 0.5557, 0.1598, 0.5428], ["O", 0.6721, 0.2152, 0.8243], ["O", 0.0607, 0.1522, 0.6465], ["O", 0.337, 0.3711, 0.3198], ["La", 0.3835, 0.2612, 0.1582], ["O", 0.71, 0.4863, 0.8493], ["O", 0.787, 0.2486, 0.326], ["O", 0.9704, 0.4848, 0.4519], ["O", 0.6859, 0.3455, 0.0436], ["Ti", 0.26, 0.983, 0.2534], ["O", 0.2882, 0.132, 0.7696], ["Ti", 0.7573, 0.88, 0.9131], ["O", 0.4703, 0.3699, 0.9613], ["La", 0.5386, 0.7919, 0.33], ["O", 0.115, 0.6381, 0.2579], ["Ti", 0.1103, 0.0734, 0.4944], ["O", 0.8802, 0.2219, 0.0463], ["Ti", 0.8121, 0.7336, 0.4945], ["Ti", 0.1641, 0.2336, 0.7519], ["O", 0.1729, 0.3578, 0.1288], ["O", 0.7389, 0.7071, 0.3543], ["O", 0.4664, 0.0625, 0.0624], ["O", 0.9401, 0.0218, 0.172], ["O", 0.5423, 0.721, 0.7023], ["O", 0.9174, 0.9305, 0.9459], ["O", 0.954, 0.7672, 0.4297], ["Ti", 0.1222, 0.423, 0.9917], ["Ti", 0.2593, 0.9831, 0.6798], ["O", 0.2997, 0.6821, 0.7722], ["O", 0.4341, 0.5888, 0.2212], ["O", 0.3266, 0.8364, 0.2774], ["Ti", 0.5316, 0.0737, 0.3892], ["O", 0.07, 0.7491, 0.9993], ["O", 0.6717, 0.4697, 0.2753], ["O", 0.506, 0.6398, 0.4559], ["La", 0.2558, 0.0407, 0.959], ["La", 0.351, 0.2695, 0.5083], ["Ti", 0.6543, 0.2475, 0.6439], ["O", 0.9531, 0.0715, 0.4467], ["La", 0.3445, 0.4769, 0.8141], ["O", 0.9048, 0.7965, 0.1768], ["O", 0.5012, 0.9411, 0.4692], ["La", 0.035, 0.1889, 0.2033], ["O", 0.1716, 0.9342, 0.8118], ["O", 0.3917, 0.9058, 0.7134], ["O", 0.7727, 0.9545, 0.7754], ["O", 0.2506, 0.3479, 0.6605], ["O", 0.693, 0.9707, 0.0344], ["Ti", 0.8367, 0.5754, 0.8976], ["Ti", 0.6572, 0.3451, 0.3642], ["Ti", 0.9685, 0.5348, 0.6157], ["O", 0.3861, 0.0855, 0.3172], ["O", 0.7406, 0.868, 0.5281], ["O", 0.8055, 0.5516, 0.0694], ["O", 0.3719, 0.8527, 0.9693], ["O", 0.7892, 0.166, 0.6402], ["La", 0.5955, 0.9318, 0.661], ["Ti", 0.4224, 0.5248, 0.3722], ["La", 0.1013, 0.7454, 0.7911], ["O", 0.558, 0.2345, 0.2855], ["O", 0.5434, 0.3715, 0.722], ["O", 0.9802, 0.3898, 0.673], ["O", 0.9575, 0.4385, 0.952], ["O", 0.1435, 0.91, 0.5826], ["O", 0.941, 0.6092, 0.783], ["O", 0.2801, 0.5653, 0.4339], ["O", 0.7159, 0.3585, 0.539], ["O", 0.5769, 0.8719, 0.8739], ["O", 0.1419, 0.9753, 0.3545], ["La", 0.8536, 0.9388, 0.3319], ["La", 0.898, 0.6069, 0.2553], ["La", 0.2556, 0.7133, 0.1055], ["Ti", 0.5229, 0.9123, 0.0242], ["O", 0.2073, 0.5524, 0.9715], ["O", 0.0944, 0.6353, 0.6081], ["O", 0.4682, 0.6264, 0.9212], ["O", 0.0823, 0.1639, 0.8842], ["O", 0.2049, 0.3452, 0.8818], ["O", 0.5121, 0.4109, 0.4606], ["La", 0.1651, 0.7507, 0.4438], ["La", 0.6983, 0.1454, 0.1382], ["O", 0.7655, 0.7182, 0.9167], ["La", 0.1435, 0.4465, 0.3306], ["O", 0.2284, 0.1253, 0.1551], ["Ti", 0.6133, 0.3508, 0.8857], ["Ti", 0.4365, 0.754, 0.8221], ["O", 0.5556, 0.7882, 0.1228], ["O", 0.2728, 0.087, 0.5453], ["O", 0.6448, 0.0034, 0.2963], ["O", 0.1663, 0.913, 0.1206]]}, "structure_after_r2scan": {"lattice_angstrom": [[11.237, 0.311, -0.21], [0.311, 11.511, -0.01], [-0.21, -0.01, 11.376]], "sites_fractional": [["La", 0.5772, 0.5562, 0.0852], ["La", 0.6137, 0.5339, 0.624], ["La", 0.9388, 0.0524, 0.7698], ["Ti", 0.9761, 0.895, 0.0896], ["Ti", 0.8598, 0.3881, 0.087], ["O", 0.953, 0.4175, 0.2177], ["O", 0.8175, 0.5883, 0.5998], ["La", 0.9299, 0.2876, 0.5044], ["O", 0.1449, 0.2528, 0.414], ["O", 0.5681, 0.1527, 0.533], ["O", 0.684, 0.2234, 0.8045], ["O", 0.0723, 0.1543, 0.6308], ["O", 0.3509, 0.3748, 0.32], ["La", 0.3866, 0.2753, 0.154], ["O", 0.7094, 0.489, 0.8467], ["O", 0.7884, 0.2802, 0.3304], ["O", 0.9984, 0.4908, 0.4812], ["O", 0.6966, 0.3473, 0.0416], ["Ti", 0.3004, 0.0098, 0.2291], ["O", 0.2703, 0.1218, 0.7718], ["Ti", 0.7337, 0.887, 0.9056], ["O", 0.4782, 0.3715, 0.969], ["La", 0.5598, 0.7823, 0.324], ["O", 0.1335, 0.6559, 0.2792], ["Ti", 0.1372, 0.0814, 0.4686], ["O", 0.8998, 0.2362, 0.0716], ["Ti", 0.8183, 0.6944, 0.4756], ["Ti", 0.1384, 0.2535, 0.7466], ["O", 0.185, 0.3829, 0.1349], ["O", 0.7538, 0.6522, 0.337], ["O", 0.4202, 0.0249, 0.0861], ["O", 0.9122, 0.0393, 0.186], ["O", 0.531, 0.7087, 0.7013], ["O", 0.8969, 0.9379, 0.9489], ["O", 0.9553, 0.7568, 0.4311], ["Ti", 0.124, 0.4345, 0.9956], ["Ti", 0.2426, 0.9928, 0.6746], ["O", 0.2907, 0.6752, 0.7669], ["O", 0.4145, 0.6069, 0.226], ["O", 0.3504, 0.8586, 0.2511], ["Ti", 0.5446, 0.0708, 0.387], ["O", 0.0286, 0.7412, 0.0469], ["O", 0.5901, 0.4507, 0.2664], ["O", 0.5245, 0.6339, 0.4502], ["La", 0.2323, 0.0392, 0.9502], ["La", 0.3568, 0.2742, 0.5146], ["Ti", 0.6835, 0.2189, 0.6381], ["O", 0.9748, 0.1065, 0.414], ["La", 0.341, 0.4696, 0.8172], ["O", 0.8808, 0.8327, 0.2004], ["O", 0.503, 0.9373, 0.452], ["La", 0.0456, 0.1845, 0.2153], ["O", 0.1266, 0.9328, 0.7876], ["O", 0.3669, 0.8957, 0.704], ["O", 0.7474, 0.9457, 0.7618], ["O", 0.2562, 0.3409, 0.6705], ["O", 0.6605, 0.9791, 0.0247], ["Ti", 0.8289, 0.5783, 0.9057], ["Ti", 0.6396, 0.3358, 0.3637], ["Ti", 0.9815, 0.5303, 0.6397], ["O", 0.3918, 0.1069, 0.3183], ["O", 0.7255, 0.823, 0.502], ["O", 0.7909, 0.5587, 0.0705], ["O", 0.3527, 0.8387, 0.9578], ["O", 0.8133, 0.1336, 0.6096], ["La", 0.5744, 0.8937, 0.6469], ["Ti", 0.4362, 0.524, 0.3707], ["La", 0.1005, 0.7284, 0.8352], ["O", 0.5695, 0.2183, 0.28], ["O", 0.5248, 0.3934, 0.7397], ["O", 0.0126, 0.3786, 0.6929], ["O", 0.9565, 0.4488, 0.9723], ["O", 0.1348, 0.9326, 0.5455], ["O", 0.9488, 0.5968, 0.8031], ["O", 0.2965, 0.5573, 0.4505], ["O", 0.7273, 0.3455, 0.5616], ["O", 0.5589, 0.8638, 0.8699], ["O", 0.1688, 0.0204, 0.3218], ["La", 0.8672, 0.9492, 0.3706], ["La", 0.9265, 0.643, 0.2149], ["La", 0.2512, 0.7236, 0.1279], ["Ti", 0.5065, 0.8975, 0.0244], ["O", 0.1949, 0.5686, 0.9673], ["O", 0.0882, 0.6448, 0.6397], ["O", 0.4657, 0.6185, 0.9181], ["O", 0.0609, 0.1721, 0.8646], ["O", 0.2018, 0.3431, 0.8938], ["O", 0.52, 0.4043, 0.4759], ["La", 0.1672, 0.7295, 0.479], ["La", 0.728, 0.1391, 0.1365], ["O", 0.7713, 0.7294, 0.9081], ["La", 0.1525, 0.4506, 0.3353], ["O", 0.2318, 0.1448, 0.1334], ["Ti", 0.6179, 0.3549, 0.8786], ["Ti", 0.4237, 0.7427, 0.8242], ["O", 0.5588, 0.776, 0.1148], ["O", 0.2889, 0.0876, 0.5444], ["O", 0.6672, 0.0029, 0.3054], ["O", 0.1377, 0.9311, 0.1009]]}, "run_times": ["r²SCAN and HSE06 on the channel's crystal in our DFT code (4 atoms): 11 s on 16 vCPUs (Intel Xeon).", "melt, quench and vibrations of the glass with PET-MAD, 6 runs (99 atoms): 1,944 to 2,293 s each on 4 vCPUs (AMD EPYC).", "r²SCAN relaxation of the glass in our DFT code, 6 runs (99 atoms): 175 to 718 s each on 16 vCPUs (AMD EPYC, Intel Xeon).", "levels of the glass in our DFT code, once with HSE06 and twice with dielectric-dependent PBE0, 6 runs (99 atoms): 275 to 429 s each on 16 vCPUs (AMD EPYC, Intel Xeon).", "melt and quench of the insulator on the channel with PET-MAD, 10 runs (276 atoms): 981 to 1,899 s each on 16 vCPUs (AMD EPYC).", "r²SCAN relaxation of the stack in our DFT code, 10 runs (366 atoms): 310 to 1,060 s each on 16 vCPUs (AMD EPYC, Intel Xeon)."]}